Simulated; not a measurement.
{"formula": "SrNiHfS3", "space_group": "P2_1/m", "property": "orbital make-up of the electronic states", "method": {"name": "r²SCAN, with Löwdin's projections of the states", "program": "our DFT code", "known_error": "In our tests on 61 crystals, our DFT code and VASP agreed within 0.05 eV on a centre and 1 point on a share nine times in ten, but another choice of orbitals often changes a share by 10 to 60% of itself, and typically moves a centre by 0.1 eV, or by 0.3 for an early metal's d and 0.7 for a metal's p."}, "notes": ["Our DFT code projects the states on free atoms' orbitals, made orthogonal by Löwdin's method, and our own script averages over energy, so counts and shares are approximate.", "A shell's centre is the mean energy of the middle 80% of its filled states, over all its element's atoms, and its marks are the means around their 10% and 90% points. Its count includes its share of the bonds, so a formally empty shell has one too.", "Energies are from the Fermi level, and states are counted down to −12 eV, or −17 for Hf 5d and S 3p. A shell may have gaps between its marks, so its centre is a mean and needn't be a level. Weight in a distant band can pull a mark far out, and the centre too.", "Densities of states are of both spins, and are converged to about 5%, except beside narrow peaks and in dips. Those at the Fermi level are averaged over about 0.1 eV, so beside a steep edge they take in its tail.", "The rest of the states lies in shells that aren't named, such as most elements' outer s, or in no orbital, as between the atoms. Most metals' empty p shells aren't projected on, so their neighbours' counts and shares take in part of that weight.", "The empty d shell of Sr is projected on for the shares, and not for the counts.", "The d shell of Sr is wide enough to take in part of the neighbours' states, so its weight at the Fermi level can be too high.", "These states are calculated without spin–orbit coupling, which would split Hf 5d."], "caution": "The crystal's structure or ground state is in some doubt; see the notes after the results.", "values": {"filled_shells": {"Ni 3d": {"electrons_per_atom": 8.9, "centre_eV": -1.79, "lower_mark_eV": -4.3, "upper_mark_eV": -0.7}, "Hf 5d": {"electrons_per_atom": 2.9, "centre_eV": null, "lower_mark_eV": null, "upper_mark_eV": -1.1}, "S 3p": {"electrons_per_atom": 4.9, "centre_eV": -4.81, "lower_mark_eV": -6.4, "upper_mark_eV": -2.7}}, "states_at_the_fermi_level_per_eV_per_atom": 0.14, "mean_states_per_eV_per_atom_in_ranges_from_the_fermi_level": {"−1.5 to 0 eV": 0.51, "−0.3 to 0 eV": 0.15, "0 to 0.3 eV": 0.15, "0 to 1.5 eV": 0.26}, "shares_at_the_fermi_level_percent": {"Ni 3d": 44, "Hf 5d": 25, "S 3p": 20, "Sr 4d": 7, "the rest": 4}, "states_at_the_fermi_level_per_eV_per_atom_of_its_element": {"Sr 4d": 0.057, "Ni 3d": 0.38, "Hf 5d": 0.21, "S 3p": 0.056}}, "structure": {"cell": {"a": 7.889, "b": 3.723, "c": 8.571, "beta": 107.37}, "sites": [["Sr", "2e", 0.2085, 0.25, 0.252], ["Ni", "2e", 0.0944, 0.25, 0.6027], ["Hf", "2e", 0.6926, 0.25, 0.1759], ["S", "2e", 0.1027, 0.25, 0.8657], ["S", "2e", 0.5494, 0.25, 0.8489], ["S", "2e", 0.7806, 0.25, 0.4746]], "relaxed_in": "r²SCAN", "starting_structure": "a calculated one from the Alexandria database"}, "ground_state": {"method": "r²SCAN", "program": "our DFT code", "energy_above_hull_meV_per_atom": 58, "magnetic_order": "ferromagnetic", "kind_of_order_is_decided_in_this_method": false}, "notes_on_the_results": {"notes": ["Part of Hf 5d lies far down, among the s bands, which pull its lower mark down to −11.9 eV, and can pull its centre too, which comes out at −4.69 eV, so neither is given as a value.", "Within 1.5 eV of the Fermi level the density of states, per eV and atom and averaged over about 0.1 eV, is highest (1.45) at the lower end of that range. Within 1.5 eV of the Fermi level it is lowest (0.13) at +0.05 eV.", "The remaining notes are on the crystal's structure and ground state.", "The magnetic order is undecided, since the lowest states are too close to rank with confidence. DFT often gives a metal weak moments that the real one lacks, so this one's may not be real."]}, "run_times": {"this_property": ["Our DFT code, r²SCAN single point with density of states, 6 runs (12 atoms, 1,296-point k-mesh for the density of states, spin-polarised): from 2.6 min (686 k-points) to 5.8 min (250 k-points) on 16 vCPUs (AMD EPYC), summing to 27 min.", "Of these, the runs added for the analysis of the shells (methods run: r²SCAN) used 3.5 vCPU-hours.", "Of these, the runs added for the analysis of the Fermi level (methods run: r²SCAN) used 3.7 vCPU-hours.", "A calculation may also rest on runs that weren't added for it."]}}